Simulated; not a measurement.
{"formula": "Li3Ag3CuF8", "space_group": "C2/m", "property": "magnetic ground state among collinear orders", "method": {"name": "r²SCAN+U (U = 3 eV on Cu)", "program": "dft", "known_error": "It can choose the wrong order, or give one to a crystal that really has none, and on three antiferromagnets of divalent Cu in our tests, r²SCAN with a U made the strongest coupling 1.3 to 1.9 times the measured one. Its competing phases and elements may have used any of our builds. Put on one zero, their energies agreed within 0.13 meV per atom in nine of ten, but about one magnetic run in fifty ended in another state."}, "notes": ["The moments are spins alone, and a site's is that within a sphere whose radius is about 0.4 of its atom's shortest bond.", "A label such as F2 counts that element's sites, in the structure's order.", "In our tests on five chlorides and bromides, the gap in r²SCAN with a U was up to 1.5 eV too narrow. We have tested no fluoride, whose gap may be several eV too narrow.", "Where Cu is beyond divalent, the gap and the moments can be false: r²SCAN with a U gave both to LaCuO₃, whose films are paramagnetic metals (Wang et al., arXiv:2504.07369, 2025)."], "caution": "Some of these results are doubtful; see the notes after them.", "structure": {"cell": {"a": 10.126, "b": 6, "c": 7.058, "beta": 124.35}, "sites": [["Li", "2a", 0, 0, 0], ["Li", "4e", 0.25, 0.25, 0], ["Ag", "2d", 0, 0.5, 0.5], ["Ag", "4f", 0.25, 0.25, 0.5], ["Cu", "2b", 0, 0.5, 0], ["F", "4i", 0.2419, 0, 0.1825], ["F", "4i", 0.2747, 0, 0.8183], ["F", "8j", 0.0091, 0.244, 0.8088]], "relaxed_in": "r²SCAN+U (U = 3 eV on Cu)", "starting_structure": "a calculated one from the Alexandria database"}, "values": {"magnetic_order": "ferromagnetic", "kind_of_order_is_decided_in_this_method": false, "net_moment_μB_per_formula_unit": 1.0, "magnetisation_T": 0.066, "site_moments_μB": {"Cu": 0.8, "F2": 0.05}, "list_of_orders": [{"order": "spins opposed in all of the Cu–Cu pairs at 5.89 Å, all at 6.64 Å and none at 7.06 Å", "energy_meV_per_magnetic_atom": -0.3}, {"order": "spins opposed in all of the Cu–Cu pairs at 5.89 Å, none at 6.64 Å and all at 7.06 Å", "energy_meV_per_magnetic_atom": -0.3}, {"order": "spins opposed in half of the Cu–Cu pairs at 5.89 Å, half at 6.64 Å and all at 7.06 Å", "energy_meV_per_magnetic_atom": -0.3}, {"order": "spins opposed in half of the Cu–Cu pairs at 5.89 Å, half at 6.64 Å and none at 7.06 Å", "energy_meV_per_magnetic_atom": -0.3}, {"order": "parallel spins", "energy_meV_per_magnetic_atom": 0}]}, "ground_state": {"method": "r²SCAN+U", "program": "dft", "energy_above_hull_meV_per_atom": 39}, "notes_on_the_results": {"notes": ["By their coarse meshes of k-points, the list's energies can be several meV off.", "The lowest orders that were compared lie within 1 meV per magnetic atom of each other, so in this method the crystal would order only below about 10 K, if at all, unless other pairs of spins couple more strongly.", "The magnetic order is undecided, since the lowest states are too close to rank with confidence. One of them has opposed spins and no net moment, and the values are for another.", "No state is clearly lower than this one, of those found from seven collinear starts. The list's distances and energies, per Cu, are from rougher runs with fewer k-points, on the structure relaxed from parallel spins. With the full k-points, and relaxed only where that promised a gain, the best other state lies 0.3 meV per Cu lower. That is so slight that parallel spins are shown by convention. The list leaves out further states, from 0.0 up.", "The electrons with a U may settle in several states, and this is the lowest that a search found in this cell."]}}